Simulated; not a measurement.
{"formula": "CaCrIn5", "space_group": "P4/mmm", "property": "electric field gradients and quadrupole couplings", "method": {"name": "r²SCAN", "program": "dft", "known_error": "In our tests on 74 crystals, none a known magnet or with a U, 83 quadrupole couplings lay typically 10% from the measured ones, but small ones can be far off, and in four salts with nearly degenerate d orbitals Fe's Mössbauer splittings were mostly 1.6 to 3 times too large."}, "notes": ["The gradients are for atoms at rest. Vzz is the tensor's principal value of largest size. A coupling is the size of eQVzz/h, for the isotope's tabulated quadrupole moment Q (Stone, IAEA, INDC(NDS)-0833, 2021). A site's number counts its element's sites in the structure's order.", "Spin–orbit coupling is left out, which can move the gradients at and beside In. In our tests it moved some heavy elements' by next to nothing, and Bi's in Bi₂Se₃ by over half.", "The gradients are those of the magnetic state, whose order, uneven filling of the orbitals or slight distortion can give a site a gradient or an asymmetry that the structure's symmetry forbids. Where it makes a site's atoms differ, the largest is given. An NQR line leaves out the hyperfine field of that order, which would split it.", "The remaining notes are on the crystal's structure and ground state.", "r²SCAN puts the magnetic metals Cr, Fe and Co too low in energy beside many of their compounds, so one that has been made can seem unstable, most of all where that element is among its competing phases.", "r²SCAN can give a metal moments that are too large, or that the real one lacks, and can choose the wrong order."], "caution": "Some of these results are doubtful; see the notes after them.", "structure": {"cell": {"a": 4.769, "c": 7.553}, "sites": [["Ca", "1a", 0, 0, 0], ["Cr", "1b", 0, 0, 0.5], ["In", "1c", 0.5, 0.5, 0], ["In", "4i", 0, 0.5, 0.2962]], "relaxed_in": "r²SCAN", "starting_structure": "a calculated one from the Alexandria database"}, "values": {"sites": {"Ca": {"Vzz_1e21_V_per_m2": -0.74, "asymmetry": 0.0, "isotope": "43Ca", "quadrupole_coupling_size_MHz": 0.731, "highest_NQR_line_MHz": 0.157}, "Cr": {"Vzz_1e21_V_per_m2": -0.67, "asymmetry": 0.0, "isotope": "53Cr", "quadrupole_coupling_size_MHz": 2.42, "highest_NQR_line_MHz": 1.21}, "In1": {"Vzz_1e21_V_per_m2": 5.65, "asymmetry": 0.0, "Vzz_axis": "along c", "isotope": "115In", "quadrupole_coupling_size_MHz": 106, "highest_NQR_line_MHz": 17.6}, "In2": {"Vzz_1e21_V_per_m2": 14.9, "asymmetry": 0.59, "Vzz_axis": "at right angles to c", "isotope": "115In", "quadrupole_coupling_size_MHz": 278, "highest_NQR_line_MHz": 45.1}}}, "ground_state": {"method": "r²SCAN", "program": "dft", "energy_above_hull_meV_per_atom": 31, "magnetic_order": "ferromagnetic"}, "notes_on_the_results": {"notes": ["By Löwdin's projections, In1's p orbital along the axis of Vzz holds 0.61 electrons, and the two across it 0.71 each on average; In2's p orbital along the axis of Vzz holds 0.53 electrons, and the two across it 0.75 each on average. These counts move charge from anions to cations, so they compare only between sites with like neighbours, and to about 0.03 electron. In our tests such counts followed large changes of a gradient, but not always those of about 10%.", "At Ca and Cr, a coarser mesh of k-points may change the gradient by up to a quarter, or by 0.04 × 10²¹ V/m² where it is small."]}, "run_times": {"this_property": ["r²SCAN single point with electric field gradients, 2 runs (7 atoms, spin-polarised): 24 s (1,210 k-points) and 41 s (2,268 k-points) on 16 vCPUs (AMD EPYC).", "r²SCAN single point (7 atoms, 512 k-points, spin-polarised): 77 s on 4 vCPUs (Intel Xeon).", "Together these used 22 vCPU-minutes."]}}